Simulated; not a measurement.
{"material": "amorphous SiO₂/largely crystalline HfO₂ with an oxide layer of 75% Lu and 25% W", "family": "dipole layers between amorphous silica and largely crystalline hafnia", "design": {"dopant": "W", "codopant": "Lu", "share": 75}, "added_cations_1e14_per_cm2": {"Lu": 5.44, "W": 1.81}, "method": "Learned potentials made this structure. NEP89 quenched the two films, and PET-MAD relaxed them, and then, with every mass set to 25 u, melted the middle of the stack at 5000 K, held it at 3200 K for 4.5 ps, cooled it to 1400 K in 9 ps and then to 100 K, and relaxed it. r²SCAN at 500 eV (PAW, Γ point, dipole correction) then relaxed it for up to 12 steps, towards 0.12 eV/Å. Atoms tagged 0 stayed where the potentials put them, and those tagged 2 moved as one body. The undoped stacks' and crystalline oxides' values were calculated beforehand in the DFT code, with the same PAW files. A threshold shift is the vacuum step of a blank, which is the same stack with a layer of HfO₂, less this stack's.", "check_against_measurements": "This method missed its check: for six elements, differences between mean shifts were 0.32 V off, where 0.25 was allowed and predicting no change gives 0.44. That supports a large change's direction, and not its size. The other quantities are unchecked. No measured shift was compared for Lu. No measured shift was compared for W.", "limits": "There is no silicon channel, gate metal or fixed charge, and the layer was put at the interface by hand. The potentials have no explicit long-range electrostatics. PET-MAD's energies favour large dipoles more than r²SCAN's do, so it probably exaggerates differences between layers. The slab's free faces can set its gap. The melt's height is fixed by an assumed volume for each oxide, which the added thickness mostly repeats.", "note": "This is one small glass. Its step scatters from glass to glass by 0.6 to 1.2 V, depending on the layer, so only the mean of many is a prediction. A state's shares are as the DFT code divides it among the atoms, and another division would give other shares.", "zero_of_the_shifts": "The blank only adds HfO₂ to HfO₂, which should shift nothing, yet its vacuum step lies 0.26 ± 0.05 V from that of the stack with no layer, for an unknown cause. So the zero of these shifts is unsure by about that much, and those from the blank were mostly more negative than the measured ones. This layer's mean shift is negative from the blank and positive from the stack with no layer, so the calculation doesn't show which way it moves a threshold.", "threshold_shift_of_all_cells_V": {"mean": -0.104, "standard_error": 0.07, "cells": 127, "mean_from_the_stack_with_no_layer": 0.164}, "r2SCAN": {"vacuum_step_hafnia_less_silica_eV": -0.958, "slab_gap_eV": 2.884, "highest_filled_state_shares": {"O": 0.94, "Si": 0.0, "Hf": 0.05, "W": 0.0, "Lu": 0.01}, "lowest_empty_state_shares": {"O": 0.38, "Si": 0.02, "Hf": 0.0, "W": 0.57, "Lu": 0.03}, "threshold_shift_V": -0.465, "largest_force_left_eV_per_angstrom": 0.093, "dopants": {"Lu": {"effective_coordination_number": 5.27, "oxygen_bond_angstrom": 2.202, "share_of_its_oxygens_on_Si": 0.27, "share_of_its_oxygens_on_Hf": 0.5}, "W": {"effective_coordination_number": 4.29, "oxygen_bond_angstrom": 1.807, "share_of_its_oxygens_on_Si": 0.22, "share_of_its_oxygens_on_Hf": 0.33}}, "Si_O_Si_bridges": 45, "oxygens_on_one_Si": 7, "O_O_bonds": 0}, "structure_from_the_learned_potentials": {"cell_angstrom": [10.5, 10.5, 30.0], "elements": "O O Si O O O O O O Si Si O Si Si Si O O O Si O O O Si O O O Si Si O O Si O O O Si O Si O O Si O O O O O Si O Si O Si Si O O Si Si Si O O O O O Si O O O O Si Si O O O O Hf Hf O Hf O O Hf O Hf O O Hf Hf O Hf O Hf O O O O O O Hf O O O O O Hf O Hf O O Hf Hf O O Hf O O O O O O O O O Hf O O O O Hf O O Hf Hf Hf O O Hf O Hf Hf O O O O O Hf O O O O O W Lu Lu O O O O O Lu Lu O O Lu O Lu W O O O", "tags": "10000100011111010100010000011110100100011101110110011100100100010010101011121212111122212122221111112211112121212221212212112212111122222222112211111111111111111111111", "positions_angstrom": [[5.396, 4.679, 10.454], [2.27, 1.735, 8.662], [4.449, 5.534, 6.464], [8.019, 7.15, 5.471], [8.524, 3.012, 6.696], [10.14, 5.314, 10.691], [5.318, 6.712, 5.723], [0.569, 9.319, 8.912], [6.514, 10.289, 7.962], [1.888, 1.866, 10.231], [2.099, 8.081, 12.32], [5.564, 8.625, 9.772], [0.731, 2.832, 14.088], [0.343, 0.237, 12.086], [6.81, 8.898, 8.779], [7.62, 2.007, 13.393], [5.598, 1.404, 6.099], [8.31, 9.047, 9.418], [6.651, 0.181, 6.364], [6.735, 7.722, 7.669], [9.37, 0.597, 8.115], [4.403, 1.257, 13.418], [8.494, 4.187, 7.808], [1.124, 5.967, 8.587], [9.398, 8.479, 7.162], [2.342, 7.92, 7.44], [1.857, 1.486, 7.074], [9.866, 3.746, 10.398], [3.263, 2.128, 11.07], [2.219, 6.587, 13.084], [7.226, 2.857, 12.044], [7.057, 4.287, 8.509], [4.009, 4.575, 12.708], [2.818, 5.676, 6.37], [5.484, 4.293, 8.854], [0.844, 1.412, 13.152], [4.62, 2.615, 6.596], [8.17, 0.663, 5.927], [8.886, 5.684, 7.392], [4.145, 9.271, 10.242], [0.904, 9.326, 12.685], [5.589, 6.655, 12.499], [1.88, 10.378, 6.842], [3.454, 8.252, 11.288], [0.732, 2.925, 10.638], [1.042, 6.075, 10.247], [4.791, 5.529, 8.059], [2.47, 5.076, 12.522], [4.666, 10.427, 11.252], [1.972, 9.331, 8.075], [1.638, 6.504, 7.12], [8.567, 3.156, 11.2], [9.24, 0.3, 12.164], [5.397, 5.148, 12.051], [9.27, 1.555, 6.792], [6.573, 7.714, 6.049], [1.118, 7.505, 10.982], [0.367, 1.914, 6.515], [4.869, 4.063, 5.864], [5.968, 2.121, 11.355], [4.868, 2.918, 8.198], [9.285, 6.987, 6.51], [3.149, 9.836, 9.067], [6.674, 4.243, 12.737], [9.59, 3.572, 8.836], [6.321, 9.27, 5.577], [4.536, 1.438, 11.822], [9.541, 9.507, 8.418], [1.19, 0.489, 10.748], [3.066, 2.214, 6.277], [2.223, 5.149, 10.906], [0.346, 6.641, 6.119], [4.218, 2.624, 20.103], [8.316, 4.067, 20.342], [9.542, 8.986, 19.287], [3.174, 0.696, 22.991], [6.416, 0.758, 20.827], [8.423, 9.788, 22.513], [4.996, 9.608, 20.362], [6.672, 7.383, 24.526], [8.262, 7.345, 20.115], [6.872, 5.948, 20.866], [6.328, 3.604, 19.641], [5.177, 5.943, 19.628], [10.173, 5.944, 23.003], [3.169, 4.57, 24.476], [8.426, 3.279, 24.099], [3.868, 4.615, 20.198], [4.924, 8.531, 24.097], [4.478, 2.353, 18.121], [1.424, 7.06, 22.71], [4.922, 1.814, 22.706], [4.924, 7.062, 22.708], [3.171, 9.82, 24.459], [8.556, 8.254, 16.532], [6.043, 3.603, 17.607], [6.029, 2.961, 15.637], [2.273, 2.511, 19.563], [7.816, 0.061, 18.076], [6.973, 8.886, 20.336], [10.172, 7.382, 24.525], [3.173, 5.943, 23.003], [4.84, 9.735, 18.32], [8.163, 0.171, 20.001], [1.239, 9.395, 16.448], [7.978, 4.041, 17.016], [6.672, 5.946, 23.0], [3.004, 9.235, 17.491], [10.177, 2.129, 24.519], [2.893, 7.238, 17.033], [8.423, 8.534, 24.098], [8.651, 2.136, 19.751], [8.428, 4.538, 22.52], [1.427, 1.814, 22.701], [1.419, 9.785, 22.512], [4.381, 7.694, 20.076], [6.676, 9.826, 24.469], [7.808, 5.757, 15.183], [4.929, 9.786, 22.513], [10.178, 4.572, 24.477], [0.674, 8.862, 20.538], [3.173, 2.126, 24.526], [2.104, 4.425, 17.439], [9.749, 10.301, 14.788], [4.919, 4.536, 22.52], [4.923, 3.279, 24.101], [1.48, 6.595, 19.333], [6.674, 4.572, 24.471], [8.422, 6.284, 17.031], [7.825, 3.835, 15.005], [0.336, 2.119, 19.875], [2.003, 9.357, 19.176], [8.422, 7.062, 22.708], [10.175, 0.694, 22.993], [6.673, 2.132, 24.522], [1.424, 8.529, 24.097], [6.673, 0.697, 22.994], [3.176, 7.38, 24.529], [10.173, 9.824, 24.468], [8.425, 1.813, 22.706], [10.091, 7.257, 21.035], [3.658, 0.688, 20.827], [1.426, 3.278, 24.099], [1.424, 4.534, 22.518], [5.308, 9.224, 15.406], [0.352, 1.405, 18.008], [7.308, 0.504, 15.421], [10.281, 0.354, 20.849], [1.615, 6.109, 17.675], [6.615, 9.033, 17.142], [5.129, 0.961, 15.341], [5.226, 5.323, 17.716], [9.72, 3.265, 14.479], [3.262, 0.469, 16.333], [1.559, 2.218, 15.324], [10.497, 6.287, 16.913], [2.271, 2.244, 17.353], [9.777, 9.943, 17.123], [7.024, 7.204, 18.3], [7.186, 9.428, 13.28], [1.778, 10.392, 14.669], [3.005, 8.886, 13.633], [5.091, 8.498, 13.355], [8.234, 0.203, 13.88], [8.759, 5.6, 19.09], [1.495, 4.028, 13.3], [10.271, 3.876, 20.507]]}, "structure_after_r2SCAN": {"cell_angstrom": [10.5, 10.5, 30.0], "elements": "O O Si O O O O O O Si Si O Si Si Si O O O Si O O O Si O O O Si Si O O Si O O O Si O Si O O Si O O O O O Si O Si O Si Si O O Si Si Si O O O O O Si O O O O Si Si O O O O Hf Hf O Hf O O Hf O Hf O O Hf Hf O Hf O Hf O O O O O O Hf O O O O O Hf O Hf O O Hf Hf O O Hf O O O O O O O O O Hf O O O O Hf O O Hf Hf Hf O O Hf O Hf Hf O O O O O Hf O O O O O W Lu Lu O O O O O Lu Lu O O Lu O Lu W O O O", "tags": "10000100011111010100010000011110100100011101110110011100100100010010101011121212111122212122221111112211112121212221212212112212111122222222112211111111111111111111111", "positions_angstrom": [[5.399, 4.585, 10.445], [2.27, 1.735, 8.662], [4.449, 5.534, 6.464], [8.019, 7.15, 5.471], [8.524, 3.012, 6.696], [10.165, 5.243, 10.712], [5.318, 6.712, 5.723], [0.569, 9.319, 8.912], [6.514, 10.289, 7.962], [1.908, 1.83, 10.226], [2.19, 7.982, 12.23], [5.586, 8.603, 9.766], [0.894, 2.721, 14.0], [0.462, 0.141, 12.031], [6.81, 8.898, 8.779], [7.666, 1.822, 13.298], [5.598, 1.404, 6.099], [8.31, 9.048, 9.412], [6.651, 0.181, 6.364], [6.735, 7.722, 7.669], [9.37, 0.597, 8.115], [4.356, 1.156, 13.381], [8.494, 4.187, 7.808], [1.124, 5.967, 8.587], [9.398, 8.479, 7.162], [2.342, 7.92, 7.44], [1.857, 1.486, 7.074], [9.876, 3.688, 10.397], [3.288, 2.094, 11.051], [2.29, 6.514, 13.033], [7.243, 2.7, 11.98], [7.057, 4.287, 8.509], [4.066, 4.501, 12.692], [2.818, 5.676, 6.37], [5.484, 4.293, 8.854], [1.009, 1.331, 13.046], [4.62, 2.615, 6.596], [8.17, 0.663, 5.927], [8.886, 5.684, 7.392], [4.135, 9.186, 10.196], [1.071, 9.264, 12.632], [5.724, 6.528, 12.422], [1.88, 10.378, 6.842], [3.452, 8.053, 11.086], [0.731, 2.855, 10.636], [1.054, 6.011, 10.243], [4.791, 5.529, 8.059], [2.536, 5.014, 12.467], [4.603, 10.312, 11.263], [1.972, 9.331, 8.075], [1.638, 6.504, 7.12], [8.57, 3.061, 11.152], [9.363, 0.219, 12.057], [5.458, 5.025, 12.029], [9.27, 1.555, 6.792], [6.573, 7.714, 6.049], [1.097, 7.432, 10.981], [0.367, 1.914, 6.515], [4.869, 4.063, 5.864], [5.971, 1.974, 11.31], [4.868, 2.918, 8.198], [9.285, 6.987, 6.51], [3.149, 9.836, 9.067], [6.705, 4.08, 12.69], [9.59, 3.572, 8.836], [6.321, 9.27, 5.577], [4.524, 1.339, 11.782], [9.541, 9.507, 8.418], [1.272, 0.417, 10.684], [3.066, 2.214, 6.277], [2.269, 5.09, 10.852], [0.346, 6.641, 6.119], [4.6, 2.526, 19.97], [8.751, 3.824, 19.976], [10.049, 8.652, 18.922], [3.652, 0.224, 22.646], [6.925, 0.431, 20.532], [8.902, 9.315, 22.167], [5.46, 9.437, 20.005], [7.151, 6.91, 24.18], [8.751, 7.084, 19.833], [7.342, 5.646, 20.533], [6.656, 3.35, 19.414], [5.56, 5.826, 19.434], [10.652, 5.471, 22.657], [3.648, 4.097, 24.131], [8.906, 2.806, 23.754], [4.206, 4.577, 20.094], [5.404, 8.058, 23.751], [4.775, 2.223, 17.964], [1.904, 6.587, 22.365], [5.401, 1.342, 22.36], [5.403, 6.589, 22.362], [3.65, 9.347, 24.114], [8.98, 8.074, 16.213], [6.286, 3.48, 17.421], [6.201, 2.877, 15.457], [2.67, 2.379, 19.445], [8.344, -0.166, 17.784], [7.447, 8.618, 19.93], [10.651, 6.909, 24.18], [3.652, 5.47, 22.657], [5.308, 9.606, 17.991], [8.672, -0.117, 19.698], [1.713, 9.237, 16.038], [8.219, 3.891, 16.799], [7.151, 5.474, 22.654], [3.518, 9.067, 17.043], [10.656, 1.657, 24.174], [3.292, 7.029, 16.675], [8.902, 8.061, 23.752], [9.09, 1.889, 19.522], [8.907, 4.066, 22.174], [1.906, 1.341, 22.355], [1.898, 9.313, 22.167], [4.759, 7.558, 19.79], [7.154, 9.353, 24.123], [8.135, 5.609, 14.914], [5.408, 9.314, 22.168], [10.657, 4.099, 24.131], [1.225, 8.482, 20.106], [3.652, 1.654, 24.18], [2.492, 4.298, 17.305], [9.924, 10.228, 14.66], [5.398, 4.063, 22.175], [5.402, 2.806, 23.755], [1.889, 6.614, 19.063], [7.153, 4.1, 24.125], [8.833, 6.128, 16.728], [8.01, 3.702, 14.814], [0.766, 1.878, 19.718], [2.484, 9.188, 18.71], [8.901, 6.59, 22.363], [10.654, 0.222, 22.647], [7.152, 1.66, 24.176], [1.902, 8.057, 23.752], [7.152, 0.224, 22.648], [3.655, 6.907, 24.183], [10.652, 9.351, 24.122], [8.904, 1.341, 22.36], [10.546, 7.021, 20.768], [4.115, 0.434, 20.5], [1.905, 2.806, 23.753], [1.902, 4.062, 22.172], [5.385, 9.038, 15.328], [0.784, 1.19, 17.86], [7.458, 0.295, 15.317], [10.747, 0.014, 20.52], [2.025, 5.992, 17.423], [7.054, 8.871, 16.86], [5.394, 0.906, 15.202], [5.44, 5.173, 17.558], [9.855, 3.05, 14.337], [3.582, 0.451, 16.147], [1.782, 2.168, 15.211], [10.943, 6.156, 16.608], [2.619, 2.123, 17.217], [10.297, 9.661, 16.884], [7.414, 6.963, 17.953], [7.4, 9.216, 13.193], [2.22, 10.429, 14.407], [3.231, 8.787, 13.41], [5.29, 8.368, 13.266], [8.408, 0.045, 13.771], [9.243, 5.405, 18.748], [1.562, 3.966, 13.219], [10.688, 3.699, 20.198]]}, "run_times": ["melt and quench of 2 cells with the learned potential PET-MAD, 64 runs (167 atoms): 3,317 to 6,830 s each on 4 vCPUs (AMD EPYC).", "r²SCAN relaxation, 128 runs (167 atoms): 148 to 882 s each on 16 vCPUs (AMD EPYC, Intel Xeon).", "HSE06 single point, 4 runs (167 atoms): 535 to 853 s each on 16 vCPUs (AMD EPYC, Intel Xeon)."]}